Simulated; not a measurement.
{"formula": "Ni9Ga2Al", "space_group": "P4/mmm", "property": "plasma frequency and Fermi velocity", "method": {"name": "r²SCAN", "program": "The DFT code and BoltzTraP2 26.3.1", "known_error": "In our tests on 28 metals, its plasma frequencies missed the measured ones by 13% in the median and were mostly too high, most of all in the magnets Fe and FeSn, at 1.7 and 2.6 times the measured."}, "notes": ["BoltzTraP2 interpolated the bands from 371 irreducible k-points. The sums over the Fermi surface are at 300 K, without spin–orbit coupling. The plasma frequency is Drude's, unscreened. All electrons are taken to have one mean free path λ, which isn't calculated. Correlations that make electrons heavier are left out.", "These are the figures of the magnetic order that is given, and can change much with that order.", "The remaining notes are on the crystal's structure and ground state.", "r²SCAN can give a metal moments that are too large, or that the real one lacks, and can choose the wrong order."], "structure": {"cell": {"a": 3.534, "c": 10.611}, "sites": [["Ni", "1a", 0, 0, 0], ["Ni", "2e", 0, 0.5, 0.5], ["Ni", "2g", 0, 0, 0.3332], ["Ni", "4i", 0, 0.5, 0.166], ["Ga", "2h", 0.5, 0.5, 0.3332], ["Al", "1c", 0.5, 0.5, 0]], "relaxed_in": "r²SCAN", "starting_structure": "a calculated one from the Alexandria database"}, "values": {"plasma_frequency_eV": 3.98, "rms_fermi_velocity_1e5_m_per_s": 3.69, "resistivity_times_mean_free_path_1e-16_ohm_m2": 12.8, "lowest_plasma_frequency_eV": 3.75, "highest_plasma_frequency_eV": 4.1, "resistivity_times_mean_free_path_along_best_axis_1e-16_ohm_m2": 12.2, "resistivity_times_mean_free_path_along_worst_axis_1e-16_ohm_m2": 14.2, "spin_polarisation_of_current_percent": 4}, "ground_state": {"method": "r²SCAN", "program": "dft", "energy_above_hull_meV_per_atom": 0, "magnetic_order": "ferromagnetic"}, "notes_on_the_results": {"notes": ["The plasma frequency is 4.10 eV in the ab plane and 3.75 along c, with a root mean square of 3.98.", "The resistivity times λ is 12.2 × 10⁻¹⁶ Ω m² in the ab plane and 14.2 along c, with a harmonic mean of 12.8.", "The mean plasma frequency is 2.88 eV for the majority spin and 2.76 eV for the minority spin, which add in squares. In these sums the two spins have 0.10 and 0.39 states per eV and atom, with root-mean-square velocities of 5.79 and 2.87 × 10⁵ m/s. With one relaxation time, the current's spin polarisation is 4%, in favour of the majority spin."]}, "run_times": {"this_property": ["r²SCAN single point with band energies, 5 runs (12 atoms, 726 k-points, spin-polarised): from 19 s (bands at 72 k-points) to 45 s (bands at 320 k-points) on 16 vCPUs (AMD EPYC), summing to 2.6 min.", "BoltzTraP2, band interpolation and Boltzmann transport, 3 runs (12 atoms): from 9 s (22 bands, 72 irreducible k-points) to 13 s (25 bands, 371 irreducible k-points) on 4 vCPUs (AMD EPYC), summing to 35 s.", "Together these used 44 vCPU-minutes."]}}